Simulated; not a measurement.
{"title": "CH₃* → CH₂* + H*, at the two atoms of one dimer (Ge–CH₃ and Ge–H) on Ge(001)-2×1", "sort": "decomposition of an adsorbed fragment", "process": "epitaxy on Ge from the vapour, or its doping, pretreatment or contamination", "equation": "CH₃* → CH₂* + H*", "surface": "Ge(001)-2×1: rows of dimers, eight to a cell. It is clean but for the reacting site. The site is the two atoms of one dimer (Ge and Ge), of which the first bears CH₃ and the second H. In the equation, * marks a group on the surface.", "series": [{"series": "decomposition of an adsorbed fragment, as the reaction changes (crystal: Ge; face: (001)-2×1; cover of the other sites: none; site: the two atoms of one dimer; other atom's group: H)", "what_changes": "the reaction", "here": "CH₃* → CH₂* + H*, at the two atoms of one dimer (Ge–CH₃ and Ge–H)"}, {"series": "decomposition of an adsorbed fragment, as the crystal changes (reaction: CH₃* → CH₂* + H*; face: (001)-2×1; cover of the other sites: none; site: the two atoms of one dimer; other atom's group: H)", "what_changes": "the crystal", "here": "Ge, at the two atoms of one dimer (Ge–CH₃ and Ge–H)"}, {"series": "decomposition of an adsorbed fragment, as the site changes (reaction: CH₃* → CH₂* + H*; crystal: Ge; face: (001)-2×1; cover of the other sites: none; other atom's group: H)", "what_changes": "the site", "here": "at the two atoms of one dimer (Ge–CH₃ and Ge–H)"}], "method": {"slab": "The slab has 7 atomic layers, and was built at the bulk's r²SCAN+rVV10 lattice constants. Its lowest two layers are held, as is the underside's ending of H. The top's reconstruction and cover were chosen, and weren't tested against others. For this record DFT relaxed all but the 64 held atoms of the slab's 149 (Ge₁₁₂CH₃₆), in a periodic cell of 16.00 by 16.00 Å at 90° (2.56 nm²) that is 25 Å high.", "dft": "Plane-wave PAW DFT in our DFT code, with a cutoff of 510 eV (around which the plane waves fade out), the single k-point (0.25, 0.25), Gaussian smearing of 0.02 eV and a dipole correction. Structures were converged on r²SCAN+rVV10's own forces, to 0.03 eV/Å unless a doubt says otherwise, by our optimiser, in which a learned potential only chooses the next point. Each energy is then a single point with a search for lower electronic states, magnetic ones included. The values in HSE06-D3(BJ), rev-vdW-DF2 and RPBE are such single points on r²SCAN+rVV10's structures, and not those methods' own minima or saddles. RPBE has no dispersion term, so can put a state that dispersion binds, as it does a large adsorbed molecule, far too high.", "search": "Paths were searched with the potential PET-MAD (PET-MAD-S 1.6, learned from r²SCAN without spin), with D3(BJ) added. From 10 choices of reacting atoms it relaxed 106 poses with the bonds half made, tried to climb from 16 of them to saddles, and drove the bonds from 10 other starts, and found 12 paths, repeats included. The choices were of these sorts: the group's H moves to a surface Ge atom that is two bonds from its site, and its C atom bonds to a surface Ge atom that is bonded to its site; the group's H moves to a surface Ge atom that is two bonds from its site, and its C atom bonds to a surface Ge atom that is two bonds from its site; the group's H moves to a surface Ge atom that is three or more bonds from its site, and its C atom bonds to a surface Ge atom that is bonded to its site; the group's H moves to a surface Ge atom that is three or more bonds from its site, and its C atom bonds to a surface Ge atom that is two bonds from its site. 4 of the lowest paths were then tried in DFT. The record gives one that runs downhill from the gas if there is one, and otherwise the lowest, preferring those without side reactions. Each saddle has a negative curvature in DFT, and was followed down on both sides. A lower path, or another reaction altogether, may exist.", "zero_point_terms": "They are harmonic, from the vibrations of 13 atoms at and around the reacting bonds, with all the others held. Each is for r²SCAN+rVV10's own states, and needn't suit a method whose value is between others. ", "warnings": "The optimiser's points go through the program's interface for dynamics, which can warn of a trajectory's energy whenever the search jumps to an unrelated structure. A real change of electronic state at a given structure shows against its single point, and is then listed as a doubt."}, "known_errors": ["This sort of step missed our check against measurements. Against a barrier that we estimated from the measured lifetime of SiH₃ on Si(001) and an assumed prefactor, with zero-point terms added and the lowest of our mechanisms, r²SCAN+rVV10 was 0.34 eV too low (36% of its size). On the same structures the error was 0.34 eV (37%) in HSE06-D3(BJ), 0.53 eV (56%) in rev-vdW-DF2, 0.40 eV (43%) in RPBE.", "In 94 random steps of this kind, a second search with two to four times the tries found a path more than 0.1 eV lower, or one with no barrier, in 6, where barriers averaged 1.0 eV. Six slower ones hadn't ended, and neither search can find a mechanism that wasn't among its routes.", "On our structures, mostly of non-metals, VASP's single points repeated 133 of r²SCAN+rVV10's barriers to 0.008 eV on average (1% of their mean size), and 159 reaction energies to 0.012 eV (1%). A finer k-mesh moved such values by under 0.01 eV on average (under 1%), and by 0.17 eV at most.", "Energies are electronic ones, extrapolated to no smearing, with no zero-point, thermal or entropy terms and no spin–orbit coupling. They hold for this slab and coverage, and the slab's size wasn't varied for this case."], "doubts": ["Some of these results are doubtful; see the notes after them."], "reacting_bonds": {"site_and_mechanism": "the group's H moves to a surface Ge atom that is three or more bonds from its site", "bonds_to_form": ["H147–Ge10"], "bonds_to_break": ["C146–H147"]}, "outcome": "One saddle was found on the path.", "values": [{"quantity": "barrier", "definition": "The energy of the saddle less that of the surface before the step. The path itself starts 0.17 eV above the latter, and no barrier between those two was calculated.", "eV": {"r²SCAN+rVV10": 2.93, "HSE06-D3(BJ)": 3.17, "rev-vdW-DF2": 2.75, "RPBE": 2.9}, "agreement": "The slab's 3 methods with dispersion span 0.42 eV, or 14% of r²SCAN+rVV10's value.", "zero_point_term_to_add_eV": {"r²SCAN+rVV10": -0.2}}, {"quantity": "reverse barrier", "definition": "The energy of the saddle less that of the path's end.", "eV": {"r²SCAN+rVV10": 2.01, "HSE06-D3(BJ)": 2.15, "rev-vdW-DF2": 1.82, "RPBE": 1.78}, "agreement": "The slab's 3 methods with dispersion span 0.33 eV, or 16% of r²SCAN+rVV10's value.", "zero_point_term_to_add_eV": {"r²SCAN+rVV10": -0.1}}, {"quantity": "reaction energy", "definition": "The energy of the path's end less that of the surface before the step. It's negative where the step releases energy. The product is the minimum in which this path ends, and may not be the lowest.", "eV": {"r²SCAN+rVV10": 0.92, "HSE06-D3(BJ)": 1.02, "rev-vdW-DF2": 0.92, "RPBE": 1.12}, "agreement": "The slab's 3 methods with dispersion agree on the sign, and span 0.10 eV, or 11% of r²SCAN+rVV10's value. RPBE, without dispersion, has the same sign as r²SCAN+rVV10.", "zero_point_term_to_add_eV": {"r²SCAN+rVV10": -0.09}}, {"quantity": "reaction energy to the lowest product found", "definition": "The same equation's energy, to the lowest product of a separate search over sites and conformers, which a learned potential proposed and DFT relaxed. No path to that product was calculated. This case's series take this value. Its route or site, before it relaxed: the group's H moves to a surface Ge atom that is three or more bonds from its site, and its C atom bonds to a surface Ge atom that is bonded to its site. In it Ge8 is bonded to H148, Ge20, Ge24 and Ge7; Ge11 is bonded to C146, Ge27 and Ge23; Ge12 is bonded to H145, C146, Ge24 and Ge28; C146 is bonded to H149, H147, Ge11 and Ge12; H148 is bonded to Ge8.", "eV": {"r²SCAN+rVV10": 0.74, "HSE06-D3(BJ)": 0.82, "rev-vdW-DF2": 0.77, "RPBE": 0.96}, "agreement": "The slab's 3 methods with dispersion agree on the sign, and span 0.08 eV, or 11% of r²SCAN+rVV10's value. RPBE, without dispersion, has the same sign as r²SCAN+rVV10."}], "rate_constants": {"about": "log₁₀ of rates in s⁻¹ over one saddle at one site, by harmonic transition-state theory. Each takes its method's energies, and r²SCAN+rVV10's quantum vibrations of the atoms that the zero-point terms cover, with those under 50 cm⁻¹ raised to that. The spread is that of the methods with dispersion. It isn't the whole error, since tunnelling, other paths, anharmonic motion and the other atoms' entropy are left out. None is given where a barrier is too low for the theory, or from a molecule that the method binds by under 3kT. They haven't been checked against measurements, and aren't rates of growth or etching.", "tables": [{"of": "From the surface before the step over the saddle.", "rates": [{"celsius": 300, "log10_per_second": {"r²SCAN+rVV10": -11.3, "HSE06-D3(BJ)": -13.5, "rev-vdW-DF2": -9.7, "RPBE": -11.1}, "spread_in_decades": 3.8}, {"celsius": 400, "log10_per_second": {"r²SCAN+rVV10": -7.7, "HSE06-D3(BJ)": -9.5, "rev-vdW-DF2": -6.3, "RPBE": -7.5}, "spread_in_decades": 3.2}, {"celsius": 500, "log10_per_second": {"r²SCAN+rVV10": -5.0, "HSE06-D3(BJ)": -6.6, "rev-vdW-DF2": -3.8, "RPBE": -4.8}, "spread_in_decades": 2.8}]}, {"of": "Backwards from the path's end over the saddle. ", "rates": [{"celsius": 300, "log10_per_second": {"r²SCAN+rVV10": -3.4, "HSE06-D3(BJ)": -4.6, "rev-vdW-DF2": -1.7, "RPBE": -1.4}, "spread_in_decades": 2.9}, {"celsius": 400, "log10_per_second": {"r²SCAN+rVV10": -0.8, "HSE06-D3(BJ)": -1.9, "rev-vdW-DF2": 0.6, "RPBE": 0.9}, "spread_in_decades": 2.5}, {"celsius": 500, "log10_per_second": {"r²SCAN+rVV10": 1.1, "HSE06-D3(BJ)": 0.2, "rev-vdW-DF2": 2.3, "RPBE": 2.6}, "spread_in_decades": 2.1}]}]}, "states": {"about": "All of these are r²SCAN+rVV10's, unless a key names another method. An atom's number is its place in the cell, and a bonded neighbour is any atom within about 1.3 times the sum of the covalent radii, which at a saddle can be a mere contact. Energies count from the surface before the step, with any arriving gas far away. An imaginary wavenumber is from DFT's curvature along a direction that the optimiser's model gave, so its size is a lower limit. Stiff vibrations are the harmonic ones above 1300 cm⁻¹, of the atoms around the reacting bonds alone. Bader's charges are left out where their basins were doubtful, and on a slab with covalent bonds between like atoms, where their signs can mislead. Löwdin's are on another scale, and are too positive by the electrons that their orbitals miss, as their mean shows. A slab's gap and edges are those of the whole thin slab at its k-points, surface states and underside included, so they aren't the material's own. Those points omit Γ, so they can overstate even the slab's gap, and serve only to compare states. The dipole is the whole cell's, and is positive where its positive end is on top.", "in_order": [{"state": "the surface before the step", "is": "a minimum", "energy_eV": 0.0, "lengths_Å": {"H147–Ge10": 4.56, "C146–H147": 1.09}, "stiff_vibrations_per_cm": [1447, 1450, 3042, 3129, 3129], "bonded_neighbours_Å": {"Ge7": "Ge19 2.44, Ge23 2.44, Ge8 2.51", "Ge10": "Ge22 2.44, Ge26 2.44, Ge9 2.53", "C146": "H147 1.09, H148 1.09, H149 1.09, Ge11 1.97", "H147": "C146 1.09"}, "loewdin_charges_e": {"Ge7": 0.2, "Ge10": 0.19, "C146": -0.68, "H147": 0.21, "mean of all atoms": 0.03}, "gap_eV": {"r²SCAN+rVV10": 0.74, "HSE06-D3(BJ)": 1.1}, "band_edges_from_the_vacuum_eV": {"r²SCAN+rVV10": {"highest_filled": -5.04, "lowest_empty": -4.3}, "HSE06-D3(BJ)": {"highest_filled": -5.15, "lowest_empty": -4.05}}, "dipole_e_Å": 0.03}, {"state": "the path's start", "is": "a minimum", "energy_eV": 0.17, "lengths_Å": {"H147–Ge10": 3.76, "C146–H147": 1.09}}, {"state": "the saddle", "is": "a saddle", "energy_eV": 2.93, "lengths_Å": {"H147–Ge10": 1.6, "C146–H147": 2.14}, "angles_deg": {"C146–H147–Ge10": 140}, "imaginary_wavenumber_per_cm": 681, "stiff_vibrations_per_cm": [1346, 1652, 3065, 3169], "bonded_neighbours_Å": {"Ge7": "Ge23 2.43, Ge19 2.43, Ge8 2.52", "Ge10": "H147 1.60, Ge26 2.46, Ge22 2.46, Ge9 2.64", "C146": "H149 1.09, H148 1.09, Ge11 1.89", "H147": "Ge10 1.60"}, "loewdin_charges_e": {"Ge7": 0.2, "Ge10": 0.08, "C146": -0.69, "H147": 0.03, "mean of all atoms": 0.03}, "gap_eV": {"r²SCAN+rVV10": 0.37, "HSE06-D3(BJ)": 0.62}, "dipole_e_Å": -0.09}, {"state": "the path's end", "is": "a minimum", "energy_eV": 0.92, "lengths_Å": {"H147–Ge10": 1.55, "C146–H147": 6.17}, "stiff_vibrations_per_cm": [1371, 2012, 3033, 3108], "bonded_neighbours_Å": {"Ge7": "Ge19 2.44, Ge23 2.46, Ge8 2.50", "Ge10": "H147 1.55, Ge26 2.46, Ge22 2.46, Ge9 2.59", "C146": "H149 1.09, H148 1.09, Ge11 1.92, Ge12 2.02", "H147": "Ge10 1.55"}, "loewdin_charges_e": {"Ge7": 0.2, "Ge10": 0.06, "C146": -0.71, "H147": -0.03, "mean of all atoms": 0.03}, "gap_eV": {"r²SCAN+rVV10": 0.58, "HSE06-D3(BJ)": 0.88}, "dipole_e_Å": -0.04, "other_bonds_since_the_reactants": "Ge12–C146 formed, and Ge11–Ge12 parted"}]}, "structures": {"about": "Positions in Å of the reacting groups and the atoms that hold them, with the vacuum along +z. The slab is periodic in its plane, so two bonded atoms may be printed a cell apart. The minima and saddles are r²SCAN+rVV10's.", "the path's start": "Ge7 9.05 3.96 14.93; Ge8 11.43 4.01 15.74; Ge9 1.19 8.00 14.92; Ge10 3.53 8.00 15.68; Ge11 8.83 8.00 15.36; Ge12 11.32 8.00 15.29; Ge19 8.10 1.86 14.13; Ge22 3.89 5.99 14.18; Ge23 8.10 6.04 14.06; Ge26 3.89 10.01 14.18; C146 8.09 8.00 17.18; H147 7.00 8.00 17.14; H148 8.43 7.11 17.71; H149 8.43 8.89 17.71", "the saddle": "Ge7 9.02 3.97 14.92; Ge8 11.38 4.01 15.77; Ge9 1.21 8.00 15.03; Ge10 3.83 8.00 15.36; Ge11 8.44 8.00 15.41; Ge12 11.08 8.00 15.41; Ge19 8.09 1.86 14.13; Ge22 3.98 5.91 14.09; Ge23 8.08 6.02 14.02; Ge26 3.98 10.09 14.09; C146 7.08 8.00 16.73; H147 4.95 8.00 16.51; H148 6.99 7.08 17.32; H149 7.00 8.91 17.32", "the path's end": "Ge7 9.09 3.90 14.93; Ge8 11.47 4.03 15.70; Ge9 0.66 8.00 15.80; Ge10 3.22 8.00 15.35; Ge11 8.60 8.00 15.07; Ge12 11.87 8.00 15.36; Ge19 8.08 1.84 14.13; Ge22 3.86 5.95 14.16; Ge23 8.02 5.92 14.01; Ge26 3.86 10.05 14.16; C146 10.08 8.00 16.30; H147 3.92 8.00 16.73; H148 10.05 7.11 16.92; H149 10.05 8.90 16.92"}, "notes_on_the_results": {"doubts": ["By the path's end, Ge11–Ge12 parted too. The equation doesn't show that, and the energies include it.", "Another proposed path, which might be lower, came to nothing in DFT. A fragment took another site first."]}, "run_times": ["relaxations with the learned potential PET-MAD and D3(BJ) (149 atoms): 40 s on 8 vCPUs (AMD EPYC).", "r²SCAN+rVV10 relaxation in our DFT code, with the learned potential PET-MAD choosing the steps, 12 runs (149 to 151 atoms): 128 to 1,081 s each on 16 vCPUs (AMD EPYC, Intel Xeon).", "r²SCAN+rVV10 single point in our DFT code, with a search for lower electronic states, 18 runs (149 atoms): 233 to 1,255 s each on 16 vCPUs (AMD EPYC, AMD EPYC 9755, Intel Xeon, Intel Xeon 6975P-C, Intel Xeon Platinum 8375C).", "search for the step's paths with the learned potential PET-MAD and D3(BJ) (149 atoms): 3,422 s on 16 vCPUs (AMD EPYC).", "r²SCAN+rVV10 search for saddles and their ends in our DFT code, with the learned potential PET-MAD choosing the steps, 2 runs (149 atoms): 13,155 to 34,255 s each on 16 vCPUs (AMD EPYC, Intel Xeon).", "rev-vdW-DF2 single point in our DFT code, with a search for lower electronic states, 4 runs (149 atoms): 243 to 460 s each on 16 vCPUs (AMD EPYC, Intel Xeon, Intel Xeon 6975P-C).", "RPBE single point in our DFT code, with a search for lower electronic states, 4 runs (149 atoms): 217 to 380 s each on 16 vCPUs (AMD EPYC, AMD EPYC 9755, Intel Xeon).", "HSE06-D3(BJ) single point in our DFT code, with a search for lower electronic states, 4 runs (149 atoms): 38 to 46 s each on one H100.", "rev-vdW-DF2 single points on 3 structures in our DFT code, with a search for lower electronic states, 2 runs (149 atoms): 1,447 to 1,948 s each on 16 vCPUs (Intel Xeon).", "RPBE single points on 3 structures in our DFT code, with a search for lower electronic states, 2 runs (149 atoms): 869 to 1,228 s each on 16 vCPUs (Intel Xeon).", "HSE06-D3(BJ) single points on 3 structures in our DFT code, with a search for lower electronic states, 2 runs (149 atoms): 146 to 150 s each on one H100.", "r²SCAN+rVV10 force constants by finite differences in our DFT code, 9 runs (149 atoms): 2,666 to 4,256 s each on 16 vCPUs (AMD EPYC 9755, Intel Xeon).", "search for the lowest product with the learned potential PET-MAD and D3(BJ) (149 atoms): 501 s on 16 vCPUs (AMD EPYC).", "a run of our DFT code that needed more memory (149 atoms): 893 s on 16 vCPUs (AMD EPYC 9755)."]}